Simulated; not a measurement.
{"formula": "ZnS", "space_group": "P3m1", "property": "surface energy and band edges", "of": {"face": "(1 0 -1 0)", "terminations": ["ZnS (out of Zn3S3), with Zn2S2 at 1.10 Å beneath it as cut", "Zn2S2 (out of Zn3S3), with Zn3S3 at 1.10 Å beneath it as cut"]}, "method": {"name": "r²SCAN on a slab, with HSE06 for the band edges that are marked so", "program": "dft", "known_error": "In our tests on ten faces, ionisation energies were on average 0.4 eV off in HSE06 and 0.8 in r²SCAN, and up to 1.1 and 1.7 too low (MgO), and seven faces' affinities 0.3 and 0.4 eV off on average, and up to 0.9 and 1.2; the surface energy is untested."}, "notes": ["The band edges are the crystal's own, and leave out the face's states in the gap, which either side may hold.", "The cut shares one plane's atoms unevenly between the two sides, and a face that ends in a whole plane can have very different values.", "The cut breaks 8.4 Zn–S (2.33 Å) bonds per nm², for the two new faces together.", "The slab's two sides differ, so its energy and stress are their means, and any pair of numbers is in the order of the terminations.", "The slab is bare and stoichiometric. A learned potential (PET-OMat) chose its cut and starting positions, from which r²SCAN relaxed it, with its middle held. A reconstruction may have been missed.", "The remaining notes are on the crystal's structure and ground state.", "The gap in r²SCAN is typically 20 to 30% too narrow, by our tests."], "caution": "Some of these results are doubtful; see the notes after them.", "values": {"mean_surface_energy_J_per_m2": 0.79, "ionisation_energy_eV": [6.37, 6.37], "electron_affinity_eV": [3.63, 3.63], "ionisation_energy_hse06_eV": [6.81, 6.81], "electron_affinity_hse06_eV": [3.4, 3.41], "filled_surface_states_above_valence_top_eV": 1.37, "empty_surface_states_below_conduction_bottom_eV": 0.72, "mean_tensile_surface_stress_averaged_over_directions_N_per_m": -0.2, "outer_atoms_move_out_from_slab_middle_A": [{"Zn": -0.52, "S": 0.22}, {"Zn": -0.52, "S": 0.18}]}, "measured": ["Measured on ZnS (zincblende, F-43m): electron affinity 3.9 eV.", "Measured on ZnS (cubic, F-43m): electron affinity 3.9 eV (298 K).", "Measured on ZnS (phase not stated): electron affinity 3.9 eV (300 K).", "Measured on ZnS (phase not stated): electron affinity 3.8 eV.", "Measured on ZnS (phase not stated): ionisation energy 7.5 eV (photothreshold).", "Measured on ZnS (phase not stated): ionisation energy 7.5 eV.", "Measured on ZnS (phase not stated): ionisation energy 7.6 eV."], "structure": {"cell": {"a": 3.809, "c": 24.933}, "sites": [["Zn", "1a", 0, 0, 0], ["Zn", "1a", 0, 0, 0.2502], ["Zn", "1a", 0, 0, 0.5004], ["Zn", "1b", "1/3", "2/3", 0.125], ["Zn", "1b", "1/3", "2/3", 0.3754], ["Zn", "1b", "1/3", "2/3", 0.7502], ["Zn", "1c", "2/3", "1/3", 0.6252], ["Zn", "1c", "2/3", "1/3", 0.8752], ["S", "1a", 0, 0, 0.0936], ["S", "1a", 0, 0, 0.3439], ["S", "1a", 0, 0, 0.594], ["S", "1b", "1/3", "2/3", 0.2187], ["S", "1b", "1/3", "2/3", 0.4691], ["S", "1b", "1/3", "2/3", 0.8439], ["S", "1c", "2/3", "1/3", 0.7188], ["S", "1c", "2/3", "1/3", 0.9688]], "relaxed_in": "r²SCAN", "starting_structure": "a calculated one from the Materials Project", "slab": {"atoms": 96, "thickness_A": 19.8, "surface_cell": {"a": 3.81, "b": 24.93, "gamma": 90.0}}}, "ground_state": {"method": "r²SCAN", "program": "dft", "energy_above_hull_meV_per_atom": 0, "magnetic_order": "none"}, "notes_on_the_results": {"notes": ["The slab has a gap of at most 0.7 eV, because its faces have states of their own or charge passes between them. Moments or a larger reconstruction could widen the gap and lower the energy.", "Another cut of this face gives 0.83 J/m², as the mean of its two sides."]}, "run_times": {"this_property": ["The learned potential PET-OMat, first guess at the structure, which DFT may not use (16 atoms): 10 s on 4 vCPUs (AMD EPYC).", "The learned potential PET-OMat, screening and relaxations of candidate slabs, 5 runs: from 40 s (at most 128 atoms, 1 face) to 6.7 min (at most 128 atoms, 14 faces) on 16 vCPUs, summing to 12 min.", "r²SCAN relaxation in a fixed cell, 7 runs (cell with vacuum): from 31 s (96 atoms, 3 k-points, 3 steps) to 3.0 min (96 atoms, 20 k-points, 3 steps) on 16 vCPUs (AMD EPYC), summing to 9.0 min.", "r²SCAN single point, 22 runs: from 22 s (96 atoms, 2 k-points, cell with vacuum) to 21 min (144 atoms, 27 k-points, cell with vacuum) on 16 vCPUs, summing to 94 min.", "r²SCAN single point, 5 runs (16 atoms): from 19 s (48 k-points) to 66 s (176 k-points) on 4 vCPUs (AMD EPYC), summing to 2.6 min.", "r²SCAN single point with band energies, 3 runs (cell with vacuum): from 3.5 min (96 atoms, 16 k-points, bands at 15 k-points) to 5.5 min (96 atoms, 45 k-points, bands at 15 k-points) on 16 vCPUs (AMD EPYC), summing to 14 min.", "r²SCAN single point with band energies (16 atoms, 36 k-points, bands at 1 k-point): 10 s on 4 vCPUs (AMD EPYC).", "HSE06 single point, 4 runs: from 18 s (16 atoms, 36 k-points) to 4.4 min (64 atoms, 6 k-points, cell with vacuum) on 16 vCPUs (AMD EPYC), summing to 10 min.", "Together these used 37 vCPU-hours.", "These runs were for 7 cuts of its faces together."]}}